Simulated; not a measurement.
{"formula": "ZnWN2", "space_group": "P6_3/mmc", "property": "point defect", "of": {"defect": "N vacancy"}, "method": {"name": "r²SCAN supercell at one k-point, searched from several starting structures in PBEsol, corrected for its size, and set against HSE06's band edges", "program": "VASP 6.6.1, with our DFT code for the band edges and the permittivity, and pydefect 0.10.1 for the correction", "known_error": "Seven anion vacancies' levels were 0.6 eV from measured ones on average; formation energies were 0.5 eV off for Schottky and Frenkel pairs, nearly all in halides, and a like calculation of neutral oxygen vacancies was 0.8 eV off."}, "notes": ["Charges from +3 to −3 were calculated, in a supercell of 96 atoms whose images lie 10.1 Å apart. There, at one mean-value k-point, away from Γ, VASP relaxed 15 defect structures with PBEsol, and then, with r²SCAN, the best at each charge that the defect held. A relaxation stops, often at its first step in the second functional, once it is predicted to gain under 4 meV more in the first or 8 meV in the second, and that gain is counted. One that runs out of steps may have up to 50 meV left. The size correction (after Kumagai and Oba) uses a static permittivity of 18 to 36 by axis."], "caution": "Some of these results are doubtful; see the notes after them.", "structure": {"cell": {"a": 2.904, "c": 10.768}, "sites": [["Zn", "2a", 0, 0, 0], ["W", "2c", "1/3", "2/3", 0.25], ["N", "4f", "1/3", "2/3", 0.6294]], "relaxed_in": "r²SCAN", "starting_structure": "a calculated one from the Open Quantum Materials Database"}, "values": {"host_band_gap_eV": 0.96, "stable_charges": [1, 0, -1, -2], "transition_levels": [{"charges": "+1/0", "above_valence_band_eV": 0.31, "below_conduction_band_eV": 0.65}, {"charges": "0/-1", "above_valence_band_eV": 0.47, "below_conduction_band_eV": 0.49}, {"charges": "-1/-2", "above_valence_band_eV": 0.86, "below_conduction_band_eV": 0.09}], "formation_energy_with_fermi_level_at_valence_band_top_eV": {"+1": 1.96, "0": 2.27, "-1": 2.74, "-2": 3.6, "-3": 4.59}, "formation_energy_with_fermi_level_in_mid_gap_eV": 2.26, "growth_for_these_energies": {"chemical_potentials_from_elements_at_0_K_eV": {"N": -0.78}, "in_equilibrium_with": ["the phases into which the crystal would decompose, in its place", "elemental Zn", "solid W₂N₃ from the Materials Project", "solid Zn₃WN₄ from the Materials Project"]}, "unpaired_electrons": {"+1": 0, "0": 1, "-1": 2, "-2": 1}, "capture_of_a_carrier": {"charge_before": 0, "captures": "electron", "zero_phonon_line_eV": 0.49, "relaxation_energy_eV": 0.25, "mean_phonon_energy_meV": 43, "huang_rhys_factor": 5.9, "classical_barrier_to_nonradiative_capture_eV": 0.06, "emission_peak_if_radiative_eV": null, "emission_width_at_300_K_eV": null}}, "ground_state": {"method": "r²SCAN", "program": "our DFT code", "energy_above_hull_meV_per_atom": 35, "magnetic_order": "none"}, "notes_on_the_results": {"notes": ["Aligned by the mean electrostatic potential, HSE06's valence-band top lies 0.26 eV below r²SCAN's, and its conduction-band bottom 0.21 eV above r²SCAN's, whose gap is 0.48 eV with the supercell's settings. These values leave out spin–orbit coupling, which hardly changes the ground state's gap. Unless it is said below, a deep level stays put while those edges move, so its depth changes by that edge's shift.", "At a charge of +1, its 3 nearest W (at first 2.12 Å away) move by under 0.05 Å on average, and its 3 nearest Zn (at first 2.18 Å away) move about 0.1 Å inwards. At a charge of 0, with one unpaired electron and 69% of the atoms' spin on two W, its 3 nearest W (at first 2.12 Å away) move by under 0.05 Å on average, and its 3 nearest Zn (at first 2.18 Å away) move about 0.2 Å inwards. At a charge of −1, with two unpaired electrons and 71% of the atoms' spin on three W, its 3 nearest W (at first 2.12 Å away) move by under 0.05 Å on average, and its 3 nearest Zn (at first 2.18 Å away) move about 0.25 Å inwards. At a charge of −2, with one unpaired electron and 65% of the atoms' spin on two W, its 3 nearest W (at first 2.12 Å away) move by under 0.05 Å on average, and its 3 nearest Zn (at first 2.18 Å away) move about 0.35 Å inwards.", "By these energies the crystal can't form from N₂ at 1000 K and 1 bar (−1.03 eV for N), so, of the growths that its competing phases allow, the one that needs the least of that gas is taken, whether or not it is the best. These energies put the crystal 35 meV per atom above its competing phases of other formulas, so it is taken as level with them, which narrows the chemical potentials' range or fixes them.", "At a charge of 0 the defect can capture an electron from the conduction-band bottom, which frees 0.49 eV. The atoms then move, by 1.8 amu^½ Å in mass-weighted distance, and give 0.25 eV to phonons, so the emission peaks at 0.24 eV. Of that relaxation, 0.09 eV is the correction for the cell's size, mostly for the ions' polarisation beyond it. The motion and its forces are only those within the cell. By the forces that set off that motion, the phonons' mean energy is 43 meV, and so the Huang–Rhys factor is 5.9. That makes the band 0.24 eV wide at half its height in the cold, and 0.30 eV at 300 K. The two states' parabolas cross 0.06 eV up, which is the classical barrier to capture without light. Any error in HSE06's gap passes into these energies. Stiff modes rule the phonons' mean energy, so the Huang–Rhys factor is a lower bound. By these energies so much of what the capture frees goes to phonons that it would hardly give light, so its peak and width are only for information. In our tests in GaN, this method's emission peaks were 0.15 to 0.9 eV too low.", "That near the conduction-band bottom, and at so high a charge, (−1/−2) may not lie in the gap at all, given the error of the correction for the cell's size.", "At a charge of −3, where it isn't stable, the last carriers may be the band's own, which only so small a cell holds near the defect. The level (−1/−2) lies inside r²SCAN's own conduction band, and would leave the gap if it moved with that edge to HSE06's. The charge 0 is stable by only 0.08 eV, which is within this method's error, so it may not be stable at all. Each charge's spin was chosen at a k-point that splits degenerate levels, and in PBEsol unless another came close there, so a higher one may be the true one.", "The remaining notes are on the crystal's structure and ground state.", "Another structure of this formula, one built by analogy with a form of ZnMoN₂, in space group P6_3mc, lies 24 meV per atom below the crystal.", "In r²SCAN, a gap as narrow as this crystal's is often half the real one, or less."]}, "run_times": {"this_property": ["Our DFT code, r²SCAN single point (8 atoms, 192 k-points): 8 s on 4 vCPUs (Intel Xeon Platinum 8375C).", "Our DFT code, HSE06 single point with band energies (8 atoms, 243 k-points, bands at 2 k-points): 37 s on 16 vCPUs (AMD EPYC).", "Our DFT code, HSE06 single point (8 atoms, 243 k-points): 33 s on 16 vCPUs (Intel Xeon).", "Our DFT code, r²SCAN single point with band energies (8 atoms, 300 k-points, bands at 4 k-points): 6 s on 4 vCPUs (AMD EPYC).", "Our DFT code, r²SCAN DFPT Γ-point phonons, permittivity and Born charges with their ground state (8 atoms, 243 k-points, further k-points of its own for the field's response): 15 s on 16 vCPUs (AMD EPYC).", "pydefect, finite-size charge corrections, 25 runs: 2 to 9 s each on 4 vCPUs, summing to 91 s.", "Its runs, timed or not, include those on the perfect crystal, and any on an element, but not those behind its hull of competing phases."]}}